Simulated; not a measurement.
{"formula": "Rb2AgAs3Se6", "space_group": "P2_1/c", "property": "point defect", "of": {"defect": "Sr on Ag's site"}, "method": {"name": "HSE06 supercell at one k-point, with the atoms held where r²SCAN+rVV10 left them after a search in PBEsol, and corrected for its size", "program": "VASP 6.6.1, with our DFT code for the band gap and the permittivities, and pydefect 0.10.1 for the correction"}, "notes": ["Charges from +1 to −1 were calculated, in a supercell of 96 atoms whose images lie 14.9 Å apart. There, at one mean-value k-point, away from Γ, VASP relaxed eleven defect structures with PBEsol, and then, with r²SCAN+rVV10, the best at each charge that the defect held. A relaxation stops, often at its first step in the second functional, once it is predicted to gain under 4 meV more in the first or 8 meV in the second, and that gain is counted. One that runs out of steps may have up to 50 meV left. The size correction (after Kumagai and Oba) uses a static permittivity of 8.1 to 10.9 by axis.", "This Sr has its usual valence at a charge of +1, so at −1 the last electrons may be trapped on the host's atoms beside it. Only the nearest neighbours are listed, so longer bonds may be left out.", "The remaining notes are on the crystal's structure and ground state.", "r²SCAN+rVV10 puts Cu's and Ag's filled d levels too high, so such a compound's gap is typically 0.6 to 1.1 eV too narrow, and can close."], "structure": {"cell": {"a": 12.712, "b": 7.702, "c": 18.233, "beta": 128.44}, "sites": [["Rb", "4e", 0.0799, 0.1105, 0.2328], ["Rb", "4e", 0.2763, 0.6299, 0.6104], ["Ag", "4e", 0.0285, 0.0057, 0.425], ["As", "4e", 0.2811, 0.0905, 0.6541], ["As", "4e", 0.3399, 0.5442, 0.3684], ["As", "4e", 0.3898, 0.1613, 0.5065], ["Se", "4e", 0.0858, 0.2358, 0.0505], ["Se", "4e", 0.1578, 0.6783, 0.231], ["Se", "4e", 0.2241, 0.1051, 0.9182], ["Se", "4e", 0.2531, 0.5832, 0.9567], ["Se", "4e", 0.3855, 0.2113, 0.8086], ["Se", "4e", 0.4567, 0.2354, 0.6606]], "relaxed_in": "r²SCAN+rVV10", "starting_structure": "a measured one from the Crystallography Open Database"}, "values": {"host_band_gap_eV": 2.14, "stable_charges": [1, -1], "further_charges_may_be_stable": true, "transition_levels": [{"charges": "+1/-1", "above_valence_band_eV": 1.44, "below_conduction_band_eV": 0.7}]}, "ground_state": {"method": "r²SCAN+rVV10", "program": "our DFT code", "energy_above_hull_meV_per_atom": 0, "magnetic_order": "none"}, "notes_on_the_results": {"notes": ["VASP then ran HSE06 on three of the defect's structures and on the perfect cell, with the atoms held. Those are the states that were stable in r²SCAN or might become so, and the hybrid hasn't tested any other charge. The valence-band top is the perfect cell's highest level, moved by r²SCAN's step from its k-point to the true top, and the gap of 2.1 eV is HSE06's by our DFT code.", "As the Fermi level rises through the gap, the defect's charge goes from +1 to −1. (+1/−1) lies 1.44 eV above the valence-band top and 0.70 eV below the conduction-band bottom. It takes more than one electron at once, but there the charge 0 lies 0.01 eV higher, so near that a negative U isn't shown.", "Counting from the valence-band top, the study from r²SCAN+rVV10's energies, in the same gap, has (+1/−1) at 1.32 eV.", "At a charge of +1, it has 5 Se at 2.91 to 3.29 Å and 1 As at 3.51 Å, where Ag had 4 Se at 2.63 to 2.77 Å and 1 As at 3.39 Å, and lies 0.5 Å off the site. At a charge of −1, it has 5 Se at 2.95 to 3.38 Å, 2 As at 3.27 to 3.45 Å and 1 Ag at 3.52 Å, where Ag had 4 Se at 2.63 to 2.77 Å, 1 Ag at 3.24 Å and 1 As at 3.39 Å, and lies 0.5 Å off the site, and one Se atom has moved 0.8 Å away from the defect's site."], "on_the_method": {"known_error": "Twenty donors' levels were 0.13 eV from measured ones on average, but the eight deeper than 0.1 eV were 0.3 off and the worst 1.2."}}, "run_times": {"this_property": ["Our DFT code, r²SCAN single point, 2 runs (48 atoms): 16 s (12 k-points) and 36 s (32 k-points) on 16 vCPUs (Intel Xeon).", "Our DFT code, r²SCAN single point with band energies, 4 runs (48 atoms): from 36 s (18 k-points, bands at 4 k-points) to 1.9 min (12 k-points, bands at 43 k-points) on 16 vCPUs, summing to 4.4 min.", "Our DFT code, HSE06 single point with band energies (48 atoms, 4 k-points, bands at 3 k-points): 3.0 h on 32 vCPUs (Intel Xeon).", "Our DFT code, r²SCAN DFPT Γ-point phonons, permittivity and Born charges with their ground state (48 atoms, 12 k-points, further k-points of its own for the field's response): 9.8 min on 16 vCPUs (Intel Xeon).", "pydefect, finite-size charge corrections, 12 runs: 1 to 3 s each on 4 vCPUs, summing to 26 s.", "Its runs, timed or not, include those on the perfect crystal, and the semilocal search for the defect's structures."]}}